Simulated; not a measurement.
{"series": "Crystals of M(C5H4SiMe3)2 (C5H4SiMe3 is C[Si](C)(C)c1cc[cH-]c1)", "what_changes": "the metal M, or the crystal's form", "about": "These values are gathered from the members' own records, and the series may have further members that aren't given here. A pair of members is compared in the methods that have both. The methods disagree on it if two put it in opposite orders, each by more than any stated margin, and it's otherwise too close to tell if one is within that margin. Signs are counted likewise. A percentage is null where the mean size is within the margin. Agreement between methods doesn't show that they're right.", "quantities": [{"quantity": "the static energy of sublimation, in kJ/mol", "methods_and_checks": ["Plane-wave PAW DFT in VASP 6.6.1, at 520 eV, without spin–orbit coupling. rev-vdW-DF2 relaxed the crystal, with its cell and in its starting symmetry unless a mode at Γ proved clearly unstable, and the free molecule. r²SCAN-D4, r²SCAN+rVV10 and, in all but the dearest crystals, PBE0-D4 are single points on those structures. The compound is taken to stay this crystal and to evaporate whole: melting, other crystal forms, the loss of a ligand and decomposition weren't calculated, so a value doesn't show that it can be sublimed. In a check against measurements, rev-vdW-DF2 met our marks for enthalpies and temperatures, but missed our mark for changes between like compounds. They're mostly halides, carbonyls, cyclopentadienyls and β-diketonates, with no amide or alkoxide. Some vibrations, single points and gases' shapes were redone after its first scores. On 69 measured crystals the enthalpy's mean error was 13% in rev-vdW-DF2, 13% in r²SCAN-D4, 19% in r²SCAN+rVV10 and 11% in PBE0-D4, with biases of +8%, +3%, +17% and +3%. Part of that is the measurements', as two of one compound differ by 13% on average, in the 39 that have several. In rev-vdW-DF2 the change between 92 like pairs was off by 14 kJ/mol (81% of its mean size), with the right sign in 40 of the 53 changes of 10 kJ/mol or more. On 29, the kelvins at which a measured pressure is reached were off by 8%, 12%, 8% and 12%, in that order of methods, and the pressures by a mean 1.0, 1.6, 1.0 and 1.7 powers of ten. For the 16 metal-organics, hypothetical packings included, log10 of the calculated pressure over the measured one averaged +1.2, +1.9, +0.1 and +2.4, and 9 M(acac)3's entropies of sublimation were 12 to 20% too high, which r²SCAN+rVV10's high enthalpies offset. Hypothetical packings were off by 24% in 25 enthalpies and 15% in 6 temperatures, in rev-vdW-DF2. The worst temperature, ZrBr4's, was off by -44%."], "members": [{"member": "Fe(C5H4SiMe3)2 in P2_1/c, COD 2003892", "rev-vdW-DF2": 116.6, "r²SCAN-D4": 102.6, "r²SCAN+rVV10": 118.7, "PBE0-D4": 101.2}, {"member": "Ru(C5H4SiMe3)2 in P2_1/c, hypothetical, packed as its analogue in COD 2003892", "rev-vdW-DF2": 125.8, "r²SCAN-D4": 111.7, "r²SCAN+rVV10": 128.9, "PBE0-D4": 109.0}], "agreement": {"margin": 2.0, "all methods": {"on_each_member's_sign": {"agree": 2, "disagree": 0}, "on_each_pair's_order": {"agree": 1, "disagree": 0}}, "r²SCAN-D4 against rev-vdW-DF2": {"on_each_member's_sign": {"agree": 2, "disagree": 0}, "on_each_pair's_order": {"agree": 1, "disagree": 0}, "mean_difference": -14.0, "mean_absolute_difference_as_percent_of_the_mean_size": 11.6, "mean_absolute_difference_in_changes_between_members_as_percent_of_their_mean_size": 1.1}, "r²SCAN+rVV10 against rev-vdW-DF2": {"on_each_member's_sign": {"agree": 2, "disagree": 0}, "on_each_pair's_order": {"agree": 1, "disagree": 0}, "mean_difference": 2.6, "mean_absolute_difference_as_percent_of_the_mean_size": 2.1, "mean_absolute_difference_in_changes_between_members_as_percent_of_their_mean_size": 10.9}, "PBE0-D4 against rev-vdW-DF2": {"on_each_member's_sign": {"agree": 2, "disagree": 0}, "on_each_pair's_order": {"agree": 1, "disagree": 0}, "mean_difference": -16.1, "mean_absolute_difference_as_percent_of_the_mean_size": 13.3, "mean_absolute_difference_in_changes_between_members_as_percent_of_their_mean_size": 15.2}}}]}